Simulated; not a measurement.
{"formula": "CsOH·2H2O", "space_group": "Pca2_1", "property": "point defect", "of": {"defect": "S on O's site", "site": ["O", "4a", 0.2287, 0.8069, 0.6252]}, "method": {"name": "r²SCAN supercell at one k-point, searched from several starting structures in PBEsol, corrected for its size, and set against HSE06's band edges", "program": "VASP 6.6.1, with our DFT code for the band edges and the permittivity, and pydefect 0.10.1 for the correction"}, "notes": ["An electron that might trap itself beside it wasn't sought. Only the nearest neighbours are listed, so longer bonds may be left out.", "The remaining notes are on the crystal's structure and ground state.", "The gap in r²SCAN is typically 20 to 30% too narrow, by our tests."], "caution": "Some of these results are doubtful; see the notes after them.", "structure": {"cell": {"a": 13.205, "b": 6.745, "c": 9.038}, "sites": [["Cs", "4a", 0.0797, 0.0623, 0], ["Cs", "4a", 0.154, 0.4028, 0.3882], ["O", "4a", 0.0093, 0.3114, 0.6728], ["O", "4a", 0.0597, 0.6843, 0.7395], ["O", "4a", 0.1255, 0.5251, 0.0047], ["O", "4a", 0.1448, 0.8955, 0.3614], ["O", "4a", 0.197, 0.1921, 0.6934], ["O", "4a", 0.2287, 0.8069, 0.6252], ["H", "4a", 0.0341, 0.7507, 0.2454], ["H", "4a", 0.0439, 0.5447, 0.7108], ["H", "4a", 0.0719, 0.5864, 0.0708], ["H", "4a", 0.108, 0.5795, 0.9071], ["H", "4a", 0.1267, 0.7213, 0.692], ["H", "4a", 0.1232, 0.2265, 0.686], ["H", "4a", 0.1777, 0.8663, 0.4588], ["H", "4a", 0.1962, 0.8669, 0.2844], ["H", "4a", 0.2051, 0.0529, 0.6644], ["H", "4a", 0.2246, 0.707, 0.0889]], "relaxed_in": "r²SCAN", "starting_structure": "a measured one from the Crystallography Open Database"}, "values": {"stable_charges": null, "transition_levels": null, "formation_energy_with_fermi_level_at_valence_band_top_eV": null, "formation_energy_with_fermi_level_in_mid_gap_eV": null}, "ground_state": {"method": "r²SCAN", "program": "our DFT code", "energy_above_hull_meV_per_atom": 0, "magnetic_order": "none"}, "notes_on_the_results": {"notes": ["Charges from +4 to −2 were calculated, in a supercell of 144 atoms whose images lie 11.3 Å apart. There, at one mean-value k-point, away from Γ, VASP relaxed 24 defect structures with PBEsol, and then, with r²SCAN, the best at each charge that the defect held. A relaxation stops, often at its first step in the second functional, once it is predicted to gain under 4 meV more in the first or 8 meV in the second, and that gain is counted. One that runs out of steps may have up to 50 meV left. The size correction (after Kumagai and Oba) uses a static permittivity of 6.6 to 10.0 by axis. Of three sites it is on the one that is lowest at a charge of 0, by 0.19 and 0.24 eV in PBEsol. Its other charges were started only there, and on another site its levels may differ. Of the six sites that O has, only three were calculated.", "The band edges are HSE06's, by our DFT code, 6.4 eV apart. Aligned by the mean electrostatic potential, HSE06's valence-band top lies 0.82 eV below r²SCAN's, and its conduction-band bottom 0.25 eV above r²SCAN's, whose gap is 5.36 eV with the supercell's settings. Unless it is said below, a deep level stays put while those edges move, so its depth changes by that edge's shift.", "The defect's levels aren't settled, since at a charge of +4 a run didn't finish or didn't settle.", "The study goes on without counting those runs of the defect, so none of the numbers below is settled. That leaves no calculated state at a charge of +4, though one there may be stable. It may lie far lower, so any formation energy below may be far too high, and any charge beyond those that were calculated is a guess. As the Fermi level rises through the gap, the defect's charge goes from +3 to +2, then 0. (+3/+2) lies 1.90 eV above the valence-band top and 4.53 eV below the conduction-band bottom. (+2/0) lies 2.60 eV above the valence-band top and 3.83 eV below the conduction-band bottom. It takes more than one electron at once (negative U), and there the charge +1 lies 0.61 eV higher.", "At a charge of 0, it has 5 H at 1.96 to 2.09 Å, where O had 5 H at 0.97 to 1.79 Å, and 2 H atoms have moved 0.9 to 1.0 Å off their sites. At a charge of +2, it has 1 O at 1.71 Å, where O had 1 H at 0.97 Å (of which 1 H is now 2.27 Å away), and lies 1.0 Å off the site, and 2 H atoms have moved 1.4 to 1.7 Å away from the defect's site. At a charge of +3, with one unpaired electron and 92% of the atoms' spin on one O and one S, it has 1 O at 1.55 Å, where O had 1 H at 0.97 Å (of which 1 H is now 2.36 Å away), and lies 1.1 Å off the site, and one H atom has moved 2.8 Å away from the defect's site.", "Formation energy, not settled: 3.54 eV with the Fermi level in mid-gap (−3.55 eV at the valence-band top and 3.54 eV at the conduction-band bottom), under the conditions of growth that favour the defect most, with chemical potentials, counted from the elements at 0 K, of −2.92 eV for S and −1.81 eV for O, in equilibrium with H₂ gas at 1000 K and 1 bar, solid CsOH·3H₂O from the Materials Project and solid Cs₂SO₄ from the Materials Project. Where the energy is below zero, the defect would form until it had moved the Fermi level.", "At a charge of +3 the defect can capture an electron from the conduction-band bottom, which frees 4.53 eV. Its luminescence isn't settled, since its levels aren't, so these numbers are only for information. The atoms then move, by 5.6 amu^½ Å in mass-weighted distance, and give 1.35 eV to phonons, so the emission peaks at 3.18 eV. Of that relaxation, 0.43 eV is the correction for the cell's size, mostly for the ions' polarisation beyond it. The motion and its forces are only those within the cell. By the forces that set off that motion, the phonons' mean energy is 136 meV, and so the Huang–Rhys factor is 9.9. That makes the band 1.01 eV wide at half its height in the cold, and 1.01 eV at 300 K. The two states' parabolas cross 1.9 eV up, which is the classical barrier to capture without light. Any error in HSE06's gap passes into these energies.", "At a charge of +4 at least one starting structure didn't settle, or rearranged the whole cell, and is left out."], "on_the_method": {"known_error": "This sort of defect wasn't checked systematically, but donors' levels deeper than 0.1 eV were 0.4 eV from measured ones on average, and anion vacancies' 0.6 eV; formation energies were 0.5 eV off for Schottky and Frenkel pairs, nearly all in halides, and a like calculation of neutral oxygen vacancies was 0.8 eV off."}}, "run_times": {"this_property": ["Our DFT code, r²SCAN single point (72 atoms, 12 k-points): 23 s on 16 vCPUs (Intel Xeon).", "Our DFT code, HSE06 single point (72 atoms, 8 k-points): 76 s on 32 vCPUs (AMD EPYC).", "Our DFT code, r²SCAN single point with band energies (72 atoms, 32 k-points, bands at 4 k-points): 21 s on 16 vCPUs (Intel Xeon).", "Our DFT code, r²SCAN DFPT Γ-point phonons, permittivity and Born charges with their ground state (72 atoms, 12 k-points, further k-points of its own for the field's response): 4.8 min on 16 vCPUs (Intel Xeon).", "pydefect, finite-size charge corrections, 20 runs: 2 to 5 s each on 4 vCPUs (AMD EPYC), summing to 60 s.", "Its runs, timed or not, include those on the perfect crystal, and any on an element, but not those behind its hull of competing phases."]}}